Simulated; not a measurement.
{"formula": "MnNiCu14", "space_group": "Amm2", "property": "Bader charges", "method": {"name": "r²SCAN, with Bader's analysis of the density", "program": "our DFT code", "known_error": "In our tests on over 100 crystals, our DFT code's and VASP's mean charges of an element differed by 0.01 e in the median, and by about 0.3 e at most, in perchlorates, where our DFT code's match a calculation with all the electrons."}, "notes": ["Sites are numbered by element in the order of the structure's list, and are given only where an element's atoms differ by 0.05 e or more.", "A Bader charge is not an oxidation state: in a salt it's usually smaller, and in an alloy it also counts how the atoms share the space.", "Our own script averages the atoms' charges, and gives any maximum of the density on a bond between two like atoms of a non-metal or metalloid to those atoms.", "Electrons between the atoms, as in an electride, count as an atom's unless the density has a maximum there.", "The remaining notes are on the crystal's structure and ground state.", "r²SCAN can give a metal moments that are too large, or that the real one lacks, and can choose the wrong order."], "structure": {"cell": {"a": 8.328, "b": 5.048, "c": 8.807}, "sites": [["Mn", "2a", 0, 0, 0], ["Ni", "2a", 0, 0, 0.499], ["Cu", "2b", 0.5, 0, 0.3315], ["Cu", "2b", 0.5, 0, 0.8309], ["Cu", "4c", 0.2472, 0, 0.6653], ["Cu", "4c", 0.2531, 0, 0.1671], ["Cu", "4d", 0, 0.2483, 0.2506], ["Cu", "4e", 0.5, 0.2494, 0.582], ["Cu", "8f", 0.2524, 0.248, 0.4159]], "relaxed_in": "r²SCAN", "starting_structure": "a calculated one from the Alexandria database"}, "values": {"mean_charges_e": {"Mn": 0.68, "Ni": -0.21, "Cu": -0.03}, "charges_of_unlike_sites_e": {"Cu1": -0.02, "Cu2": -0.01, "Cu3": 0.02, "Cu4": -0.04, "Cu5": -0.11, "Cu6": 0.0, "Cu7": -0.05}, "mean_basin_volumes_Å3": {"Mn": 10.8, "Ni": 12.1, "Cu": 11.6}}, "ground_state": {"method": "r²SCAN", "program": "our DFT code", "energy_above_hull_meV_per_atom": 38, "magnetic_order": "antiferromagnetic"}, "run_times": {"this_property": ["Our DFT code, r²SCAN single point with Bader charges (32 atoms, 648 k-points, spin-polarised): 15 min on 16 vCPUs (Intel Xeon)."]}}